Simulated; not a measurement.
{"material": "ZnSe₀.₁₈₇₅Te₀.₈₁₂₅/Al₀.₁₈₇₅Ga₀.₈₁₂₅As₀.₆₈₇₅Sb₀.₃₁₂₅ on InP(110)", "family": "junctions between semiconductors of different families", "design": {"substrate": "InP", "face": "110", "first": "ZnSe0.1875Te0.8125", "second": "Al0.1875Ga0.8125As0.6875Sb0.3125"}, "method": "VASP, version 6.6.1. Each layer is strained to the substrate's lattice and relaxed in r²SCAN+rVV10, an alloy as one quasirandom cell of 32 atoms. Its band edges are HSE06's, plus the shift that spin–orbit coupling gives the valence edge at Γ in r²SCAN. An alloy's conduction edge is the centre of its lowest valley, by our own unfolding of the cell's states. A cubic alloy's valence edge comes from the centre of its cell's three top levels, which our own code splits again by the standard three-band formula, with the parent crystals' calculated splitting under that strain and the cell's own strength of spin–orbit coupling. A superlattice of the two, of 24 to 128 atoms and relaxed in r²SCAN, lines them up by the electrostatic potential at its inner atoms. Our own optimiser moves the atoms, and a step whose electrons don't converge is discarded and repeated with another algorithm.", "check_against_measurements": {"summary": "Against 14 measured junctions between families, the barrier for holes missed by 0.38 eV on average and by up to 0.75. Ten have germanium or its tin alloy as one side, six of them from one laboratory, and all ten steps came out too large in size. Only two join a III–V to a II–VI, and both came out about 0.2 eV too small. The other two, with silicon and copper chloride, came out 0.6 eV too small, and silicon-rich layers were left out of these rules after that was seen. Ten were measured on (001), where the offset depends on the interface's make-up, and all were calculated on (110). Barriers for electrons missed by 0.34 on average, their changes were no better than predicting none, and the gaps weren't scored.", "properties": {"barrier for holes": {"bar": "missed, with values 0.38 eV off on average against a bar of 0.34, though its error in a change is 0.17 where predicting no change has 0.49", "least_change_taken_as_resolved": "0.65 eV"}}, "failed": {"barrier for electrons": "an error in a change of 0.34 eV, against a bar of 0.17 and 0.33 for predicting no change"}}, "no_result": "The superlattice's relaxation did not settle.", "run_times": ["r²SCAN+rVV10 relaxation of a strained layer in VASP, 2 runs (32 atoms): 1,673 to 2,093 s each on 16 vCPUs (AMD EPYC).", "r²SCAN and HSE06 levels of a strained layer in VASP, 2 runs (32 atoms): 2,325 to 2,401 s each on 16 vCPUs (AMD EPYC).", "r²SCAN levels of a strained layer, without and with spin–orbit coupling, in VASP, 2 runs (32 atoms): 728 to 1,101 s each on 16 vCPUs (AMD EPYC).", "r²SCAN relaxation of the superlattice in VASP, 3 runs (128 atoms): 5,132 to 5,739 s each on 60 vCPUs (AMD EPYC)."]}